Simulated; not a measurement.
{"formula": "NdPdSn", "space_group": "Pnma", "property": "surface energy and work function", "of": {"face": "(1 0 1)", "termination": "Nd, with NdPdSn at 0.15 Å beneath it as cut"}, "method": {"name": "r²SCAN on a slab", "program": "our DFT code", "known_error": "In our r²SCAN tests, work functions were 0.2 eV too low on average and up to 0.7 (37 faces of 16 crystals), and five elements' mean surface energies within 21% of measurement; compounds' are untested."}, "notes": ["The surface stress is rough: in our test on one face of a metal, it went from 0.8 to 1.9 N/m with the mesh and the thickness.", "The cut breaks 11.6 Nd–Pd (3.16 to 3.46 Å), 11.6 Nd–Sn (3.36 to 3.38 Å), 3.9 Nd–Nd (3.83 Å) and 3.9 Pd–Sn (2.75 Å) bonds per nm², for the two new faces together.", "The slab is bare and stoichiometric. A learned potential (PET-OMat) chose its cut and starting positions, from which r²SCAN relaxed it. A reconstruction may have been missed, and no other thickness was tried.", "The values leave out spin–orbit coupling.", "The remaining notes are on the crystal's structure and ground state.", "Nd is calculated as trivalent, with its 4f electrons held in the core, so their moment and levels are left out. Its PAW file is pslibrary's, regenerated with an added f projector that was set by agreement with VASP.", "The ground state's values with spin–orbit coupling are our DFT code's without it, plus the changes that VASP finds in r²SCAN, since our DFT code can't add it with our PAW files that hold 4f electrons in the core."], "structure": {"cell": {"a": 7.511, "b": 4.703, "c": 7.987}, "sites": [["Nd", "4c", 0.0119, 0.25, 0.2034], ["Pd", "4c", 0.3015, 0.25, 0.9163], ["Sn", "4c", 0.19, 0.25, 0.588]], "relaxed_in": "r²SCAN", "starting_structure": "a calculated one from the Materials Project", "slab": {"atoms": 24, "thickness_A": 10.9, "surface_cell": {"a": 4.7, "b": 10.96, "gamma": 90.0}}}, "values": {"surface_energy_J_per_m2": 0.93, "work_function_eV": 3.06, "tensile_surface_stress_averaged_over_directions_N_per_m": 0.6, "outer_atoms_move_out_from_slab_middle_A": {"Nd": -0.17}}, "ground_state": {"method": "r²SCAN", "program": "our DFT code", "energy_above_hull_meV_per_atom": 0, "magnetic_order_without_4f_moments": "none"}, "run_times": {"this_property": ["The learned potential PET-OMat, first guess at the structure, which DFT may not use (12 atoms): 8 s on 4 vCPUs (Intel Xeon).", "The learned potential PET-OMat, screening and relaxations of candidate slabs, 3 runs (at most 112 atoms): from 44 s (1 face) to 2.5 min (13 faces) on 16 vCPUs, summing to 4.0 min.", "Our DFT code, r²SCAN relaxation in a fixed cell, 4 runs (24 atoms, cell with vacuum): from 32 s (40 k-points, 6 steps) to 70 s (32 k-points, 6 steps) on 16 vCPUs, summing to 3.4 min.", "Our DFT code, r²SCAN single point, 7 runs: from 20 s (24 atoms, 84 k-points, cell with vacuum) to 1.8 min (24 atoms, 96 k-points, cell with vacuum) on 16 vCPUs, summing to 4.8 min.", "Together these used 3.3 vCPU-hours.", "These runs were for 4 cuts of its faces together."]}}